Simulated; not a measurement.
{"material": "amorphous Si₉₁Ca₉ oxynitride with 29% N", "nominal_atomic_percent": {"Ca": 3.37, "N": 18.13, "O": 44.39, "Si": 34.11}, "how_its_cells_were_made": "The learned potential PET-MAD-S 1.6 cooled 6 melts of about 99 atoms (starting temperature 3700 to 4300 K) at 81 to 95 K/ps, with its pressure corrected to DFT's, to 45% of their starting temperature, and then to 300 K in a few ps. VASP, in r²SCAN+rVV10 without spin, then relaxed each glass's atoms and volume at 0 K. Springs kept the hot anions from pairing. So fast a quench leaves more disorder than a real glass has, and the composition may really crystallise or unmix.", "cell": "Number 1 of 6. One cell's values scatter about the glass's.", "atoms_in_the_cell": {"Ca": 3, "N": 18, "O": 44, "Si": 34}, "structure": {"method": "A learned potential's quench, last relaxed in r²SCAN+rVV10 by our DFT code.", "cubic_cell_side_angstrom": 10.85, "positions_angstrom": {"Ca": [[7.11, 9.43, 5.72], [4.1, 2.38, 2.14], [8.89, 8.27, 9.84]], "N": [[4.31, 9.48, 1.49], [9.6, 3.57, 9.5], [0.14, 1.05, 1.38], [10.51, 6.98, 6.26], [1.39, 9.63, 2.37], [3.04, 5.86, 0.57], [9.36, 4.41, 6.36], [0.16, 8.94, 8.21], [1.92, 10.42, 9.09], [2.84, 0.76, 0.55], [0.5, 7.17, 1.21], [5.74, 10.29, 3.91], [10.39, 4.57, 1.87], [6.13, 3.38, 2.34], [3.07, 8.23, 7.5], [6.81, 4.56, 4.98], [0.94, 3.55, 7.85], [4.64, 5.48, 3.27]], "O": [[8.54, 1.44, 0.14], [1.09, 9.2, 5.79], [9.2, 6.16, 0.08], [3.26, 4.52, 9.0], [5.68, 8.73, 7.77], [5.43, 2.58, 7.09], [2.03, 5.05, 2.99], [4.04, 0.84, 5.72], [7.17, 9.59, 9.76], [6.78, 5.99, 1.59], [6.82, 7.18, 4.22], [3.26, 0.48, 3.22], [0.43, 7.28, 3.78], [10.45, 1.11, 8.32], [8.95, 2.79, 4.17], [9.42, 10.13, 1.83], [5.21, 6.64, 6.4], [10.09, 10.28, 10.2], [4.67, 2.97, 4.46], [0.88, 4.81, 5.32], [2.04, 7.8, 9.93], [0.72, 2.76, 3.49], [4.65, 10.66, 9.4], [0.66, 5.55, 9.91], [6.58, 0.21, 7.57], [2.34, 6.92, 5.41], [5.22, 4.55, 10.82], [1.0, 2.24, 10.08], [8.93, 6.95, 2.55], [7.81, 2.21, 6.33], [2.83, 7.45, 2.67], [10.45, 0.44, 3.98], [1.99, 3.12, 1.43], [6.85, 8.55, 2.08], [9.18, 9.42, 6.24], [0.01, 2.25, 5.83], [9.3, 6.15, 8.51], [7.2, 2.34, 8.98], [4.68, 6.61, 9.12], [3.56, 9.26, 4.98], [7.76, 6.64, 6.53], [3.2, 1.94, 8.85], [3.11, 3.27, 6.56], [7.62, 3.95, 0.19]], "Si": [[3.21, 0.53, 9.67], [0.16, 3.78, 6.34], [0.94, 3.99, 2.45], [2.96, 10.36, 1.85], [0.01, 10.64, 2.55], [1.56, 6.56, 0.01], [4.63, 7.46, 7.73], [3.31, 5.9, 2.41], [10.39, 2.03, 4.29], [1.29, 7.9, 2.54], [1.9, 8.74, 8.66], [9.62, 0.37, 0.6], [9.24, 6.03, 6.87], [9.98, 6.13, 1.59], [9.92, 5.25, 9.76], [2.53, 8.45, 5.88], [2.65, 3.32, 8.12], [1.46, 1.8, 0.68], [6.55, 6.18, 5.52], [4.06, 5.42, 10.11], [4.32, 2.42, 5.93], [4.18, 10.67, 4.46], [8.21, 2.8, 10.15], [7.32, 7.08, 2.63], [8.18, 3.53, 5.42], [6.41, 4.46, 1.12], [6.78, 1.83, 7.52], [0.01, 2.61, 8.89], [6.02, 10.02, 8.78], [5.6, 9.47, 2.47], [0.21, 10.55, 8.88], [5.59, 4.19, 3.71], [10.55, 8.7, 6.55], [0.83, 6.42, 5.12]]}}, "density": {"method": "The volume that VASP's r²SCAN+rVV10 gave after the learned potential's quench.", "known_error": "It was 4% from the measured density (root mean square) in 45 oxide glasses and dense films.", "g_per_cm3": 2.64}, "thermal_conductivity": {"method": "Calculated by the harmonic theory of Allen and Feldman, in r²SCAN+rVV10 without spin, by our plane-wave PAW DFT code. That relaxed the cell's atoms again at its volume, to 0.003 eV/Å, and found its force constants by perturbation theory, at 500 eV and Γ. They were interpolated to 4×4×4 wavevectors, with the long-ranged forces of the Born charges. A mode's diffusivity sums its couplings to the others by the heat flux, and we gave that sum's delta function a Gaussian's standard deviation of 1.6 meV, which is four spacings of the lower half of the modes. The modes have Bose–Einstein statistics, and the structure is frozen at every temperature. Anharmonicity, the long free paths of sound waves, any electrons' heat and a film's interfaces are left out.", "known_error": "It usually reads low, and it failed its check on films. For about 55 bulk oxide glasses at room temperature, it gave a median 0.8 of the measured value, and 0.65 to 1.1 for eight in ten. About a quarter of those were measured as diffusivities, which we multiplied by our own heat capacities. For 19 oxide and nitride films the median was 0.8 too, but that range was 0.5 to 1.6, and it predicted the changes between one laboratory's films no better than assuming none. In–Zn and In–Ga–Zn oxides read 0.45 to 0.75, and no oxide of Hf or Zr could be checked. Other temperatures are nearly unchecked, and the cold values can be much lower still, as Si₃N₄'s was at 100 K.", "at_300_k_w_per_m_k": 1.05, "along_x_y_and_z_at_300_k_w_per_m_k": [0.975, 1.04, 1.15], "by_temperature_w_per_m_k": {"100 K": 0.467, "150 K": 0.69, "200 K": 0.849, "250 K": 0.966, "300 K": 1.05, "400 K": 1.18, "500 K": 1.25, "600 K": 1.3}}, "dielectric_response": {"method": "Perturbation theory in r²SCAN+rVV10 by our DFT code, on a shifted 2×2×2 mesh, with the ions' part from the harmonic modes at Γ. One soft mode can dominate that part in a cell.", "known_error": "These weren't themselves checked against measurements. In 356 oxide cells both constants were a median 2% above those of a method in VASP, whose static constant erred by about 25% against measured oxides. That one was 1.6 to 1.8 times too high for five of nine films with much La or Zr, and only 0.4 to 0.6 of the four highest measured constants, those of Nb₂O₅, SrTa₂O₆, LaLuO₃ and a bismuth borate.", "electronic_dielectric_constant": 2.77, "static_dielectric_constant": 6.31, "mean_born_charges_e": {"Ca": 2.44, "N": -2.06, "O": -1.79, "Si": 3.2}}, "run_times": ["r²SCAN+rVV10 relaxation, perturbation theory with a field and Allen–Feldman sums in our DFT code (99 atoms): 424 s on 16 vCPUs (AMD EPYC)."]}